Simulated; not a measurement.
{"formula": "MnAl2Br2Cl6", "space_group": "C2/m", "property": "altermagnetism and spin splitting", "method": {"name": "r²SCAN+U+rVV10 (U = 1.7 eV on Mn)", "program": "dft", "known_error": "Its classing of a given order agreed with a second analysis for all 137 antiferromagnets in our tests, so it is as sure as the calculated order and structure."}, "notes": ["The remaining notes are on the crystal's structure and ground state.", "In our tests on five chlorides and bromides, the gap in r²SCAN with a U was up to 1.5 eV too narrow.", "r²SCAN+U+rVV10 can choose the wrong magnetic order, or give one to a crystal that really has none."], "caution": "The crystal's structure or ground state is in some doubt; see the notes after the results.", "structure": {"cell": {"a": 12.827, "b": 7.712, "c": 6.151, "beta": 93.64}, "sites": [["Mn", "2a", 0, 0, 0], ["Al", "4i", 0.1782, 0, 0.6394], ["Br", "4i", 0.1784, 0, 0.2626], ["Cl", "4i", 0.3352, 0, 0.7578], ["Cl", "8j", 0.0876, 0.2161, 0.7572]], "relaxed_in": "r²SCAN+U+rVV10 (U = 1.7 eV on Mn)", "starting_structure": "a calculated one from the Open Quantum Materials Database"}, "values": {"is_altermagnet": false, "largest_spin_moment_within_a_sphere_μB": 4.5}, "ground_state": {"method": "r²SCAN+U+rVV10", "program": "dft", "energy_above_hull_meV_per_atom": 48, "magnetic_order": "antiferromagnetic"}, "notes_on_the_results": {"notes": ["In the calculated order, spins are opposed in all of the Mn–Mn pairs at 6.15 Å and in all at 7.48 Å. The real crystal's pattern can be another.", "It isn't an altermagnet, since a translation takes one spin's atoms to the other's, which makes the two spins' bands the same at every k-point. None of the orders that were searched is one.", "The remaining notes are on the crystal's structure and ground state.", "The crystal's relaxation moved far from the starting structure."]}}